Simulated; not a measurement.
{"formula": "Cr4Mn3", "space_group": "I4/mmm", "property": "magnetic ground state among collinear orders", "method": {"name": "r²SCAN", "program": "dft", "known_error": "On metals of V to Ni other than oxides and halides in our tests, it told rightly whether a magnet has a net moment or is an antiferromagnet in 82 of 96, made strong magnets' net moments 14% too large on average, and gave moments to 13 of 22 that have no magnetic order. Its competing phases and elements may have used any of our builds. Put on one zero, their energies agreed within 0.13 meV per atom in nine of ten, but about one magnetic run in fifty ended in another state."}, "notes": ["The moments are spins alone, and a site's is that within a sphere whose radius is about 0.4 of its atom's shortest bond.", "A label such as Cr1 counts that element's sites, in the structure's order.", "r²SCAN puts the magnetic metals Cr, Fe and Co too low in energy beside many of their compounds, so one that has been made can seem unstable, most of all where that element is among its competing phases.", "Plain r²SCAN's moments in the antiferromagnetic metals that we tested were about right where the measured ones are large, but 1 to 2 μB too high where those are about 2 μB or less. Plain r²SCAN also gives moments, small or large, to many metals that have no magnetic order.", "r²SCAN's large moments on Cr or Mn made several metals' volumes over 5% too large in our tests."], "caution": "Some of these results are doubtful; see the notes after them.", "structure": {"cell": {"a": 2.978, "c": 22.146}, "sites": [["Cr", "4e", 0, 0, 0.1391], ["Cr", "4e", 0, 0, 0.43], ["Mn", "2a", 0, 0, 0], ["Mn", "4e", 0, 0, 0.2888]], "relaxed_in": "r²SCAN", "starting_structure": "a calculated one from the Alexandria database"}, "values": {"magnetic_order": "antiferromagnetic", "kind_of_order_is_decided_in_this_method": true, "net_moment_μB_per_formula_unit": 0.0, "site_moments_μB": {"Cr1": [2.89, -2.89], "Cr2": [2.83, -2.83], "Mn1": [3.57, -3.57], "Mn2": [3.77, -3.77]}, "list_of_orders": [{"order": "the ground state's order (spins opposed in all of the Cr1–Cr2 pairs at 2.60 Å, all of the Cr2–Mn1 pairs at 2.61 Å, all of the Cr1–Mn2 pairs at 2.64 Å and all of the Mn2–Mn2 pairs at 2.72 Å)", "energy_meV_per_magnetic_atom": -275}, {"order": "spins opposed in all of the Cr1–Cr2 pairs at 2.60 Å, all of the Cr2–Mn1 pairs at 2.61 Å, all of the Cr1–Mn2 pairs at 2.64 Å and none of the Mn2–Mn2 pairs at 2.72 Å", "energy_meV_per_magnetic_atom": -253}, {"order": "spins opposed in all of the Cr1–Cr2 pairs at 2.60 Å, half of the Cr2–Mn1 pairs at 2.61 Å, all of the Cr1–Mn2 pairs at 2.64 Å and all of the Mn2–Mn2 pairs at 2.72 Å", "energy_meV_per_magnetic_atom": -147}, {"order": "spins opposed in all of the Cr1–Cr2 pairs at 2.60 Å, all of the Cr2–Mn1 pairs at 2.61 Å, none of the Cr1–Mn2 pairs at 2.64 Å and none of the Mn2–Mn2 pairs at 2.72 Å", "energy_meV_per_magnetic_atom": 0}, {"order": "Cr opposed to Mn (spins opposed in none of the Cr1–Cr2 pairs at 2.60 Å, all of the Cr2–Mn1 pairs at 2.61 Å, all of the Cr1–Mn2 pairs at 2.64 Å and none of the Mn2–Mn2 pairs at 2.72 Å) (2.1 μB on Cr)", "energy_meV_per_magnetic_atom": 86}]}, "ground_state": {"method": "r²SCAN", "program": "dft", "energy_above_hull_meV_per_atom": 25}, "notes_on_the_results": {"notes": ["By their coarse meshes of k-points, the list's energies can be several meV off.", "Spins are opposed in all of the Cr1–Cr2 pairs at 2.60 Å and in all of the Cr2–Mn1 pairs at 2.61 Å. The spins form alternating (001) layers, 1.5 to 1.7 Å apart.", "This is the lowest state found from 68 collinear starts. The list's distances and energies, per Cr or Mn atom, are from rougher runs with fewer k-points, on one structure close to the final one. With the two compared states relaxed and with the full k-points, this state lies 6.2 meV per Cr or Mn atom below the state that parallel spins led to. Some spins of a parallel start turned over by themselves, so there is no relaxed parallel state to compare with. The list leaves out further states, from +5.6 up."]}}